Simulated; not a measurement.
{"formula": "FePd0.5Ni0.5", "space_group": "P4/mmm", "property": "random alloy", "of": {"alloy": "FePd1-xNix", "x": 0.5}, "method": {"name": "r²SCAN on a special quasirandom cell of 64 atoms, at 0 K and without the entropy of mixing", "program": "The DFT code, and icet 4.0 for the arrangement", "known_error": "We have no test on such alloys, and in our tests on six alloys of two metals, the mixing energy missed the measured or fitted one by 17 meV per atom on average, and by 48 in Cu–Au."}, "notes": ["The cell's spins were started in the ferromagnetic order that was found for FeNi, but any on Pd as they lie in FePd. No other start was tried, so a lower state may exist, and a real alloy's spins may be disordered. The mixing energy is taken from each end member's own lowest state, which for FePd is ferromagnetic.", "In our tests on metals, r²SCAN made strong magnets' moments 14% too large on average, and gave moments to many that have no magnetic order, which can also shift a mixing energy.", "The distances are means over each shared site's 12 nearest atoms.", "Our list of phases has no other structure of this formula, so none was compared.", "r²SCAN puts the magnetic metals Cr, Fe and Co too low in energy beside many of their compounds, so one that has been made can seem unstable, most of all where that element is among its competing phases. In our tests, the formation energies of CoSb, Co₂P, Zr₂Co, HfCo₂, FeGe, FeSi and Cr₃Si lay about 0.1 to 0.2 eV per atom above measured ones, but those of Pt's alloys with Cr or Fe (CrPt₃, FePt, FePt₃ and Fe₃Pt) lay about as far below."], "values": {"mixing_energy_meV_per_atom": 25.9, "interaction_parameter_eV_per_shared_site": 0.207, "formation_energy_eV_per_atom": -0.085, "net_spin_moment_μB_per_atom": 1.76, "mean_sizes_of_spin_moments_in_atomic_spheres_μB": {"Fe": 3.1, "Ni": 0.83, "Pd": 0.35}, "density_g_per_cm3": 9.2, "volume_Å3_per_atom": 12.49, "volume_above_vegards_law_percent": 0.9, "mean_nearest_neighbour_distances_Å": {"Fe–Pd": 2.63, "Fe–Ni": 2.57, "Pd–Pd": 2.67, "Pd–Ni": 2.61, "Ni–Ni": 2.57}}, "structure": {"cell": {"a": 2.613, "c": 3.659}, "sites": [["Fe", "1a", 0, 0, 0], [{"Pd": 0.5, "Ni": 0.5}, "1d", 0.5, 0.5, 0.5]], "relaxed_in": "r²SCAN", "starting_structure": "one between the relaxed FePd and FeNi, both begun in the structure of FePd, which is a calculated one from the Materials Project"}, "ground_state": {"method": "r²SCAN", "program": "dft", "energy_above_hull_meV_per_atom": 31}, "notes_on_the_results": {"notes": ["Among measured and predicted phases the hull is of FeNi (P4/mmm), FePd2 (I4/mmm) and Fe8Ni (I4/mmm), and lies 5 meV per atom below the end members in this structure, from which the mixing energy is taken.", "The mixing energy takes the end members on the cell's own k-points, and would be 26.1 meV per atom with them on their usual meshes. In our tests on small cells of metals, the k-points left errors of up to 4 meV per atom in the mixing energy.", "The structure is the supercell's average, in FePd's symmetry, and the atoms lie up to 0.16 Å from its sites. A learned potential took the relaxation's first steps, and DFT finished it.", "The formation energy is relative to ferromagnetic bcc Fe, ferromagnetic fcc Ni and fcc Pd (ferromagnetic in r²SCAN, unlike the real metal; the moments lower it by about 10 meV per atom)."]}, "run_times": {"this_property": ["r²SCAN single point, 34 runs: from 2 s (2 atoms, 2,592 k-points, light settings) to 1.9 min (8 atoms, 968 k-points, spin-polarised) on 4 vCPUs, summing to 8.7 min.", "r²SCAN single point, 4 runs (8 atoms, spin-polarised, light settings): from 16 s (896 k-points) to 45 s (1,024 k-points) on 16 vCPUs (AMD EPYC), summing to 2.0 min.", "r²SCAN single point (64 atoms, 128 k-points, spin-polarised): 25 min on 32 vCPUs (AMD EPYC).", "r²SCAN relaxation, 6 runs (spin-polarised): from 14 s (4 atoms, 686 k-points, 2 steps) to 1.7 min (4 atoms, 784 k-points, 7 steps) on 4 vCPUs, summing to 5.0 min.", "r²SCAN relaxation, 8 runs (spin-polarised): from 14 s (2 atoms, 7,514 k-points, 4 steps) to 85 min (64 atoms, 48 k-points, 6 steps) on 16 vCPUs, summing to 92 min.", "r²SCAN single point with band energies, 2 runs (2 atoms, spin-polarised): 30 s (7,514 k-points, bands at 603 k-points) and 81 s (8,788 k-points, bands at 748 k-points) on 4 vCPUs (AMD EPYC).", "The learned potential PET-OMat, first guess at the structure, which DFT may not use (2 atoms): 7 s on 4 vCPUs (Intel Xeon).", "r²SCAN relaxation, with its SCF unconverged (4 atoms, 864 k-points, spin-polarised, 3 steps): 3.1 min on 4 vCPUs (AMD EPYC).", "r²SCAN relaxation, unconverged (4 atoms, 864 k-points, spin-polarised, 40 steps): 14 min on 16 vCPUs (AMD EPYC).", "The learned potential PET-OMat, relaxations of the shaken end members, with the choice of their supercell (64 atoms): 23 s on 4 vCPUs (AMD EPYC).", "icet and the learned potential PET-OMat, search for a special quasirandom structure, and its relaxation to start DFT from (64 atoms): 26 s on 4 vCPUs (AMD EPYC).", "Together these used 44 vCPU-hours.", "Its runs, timed or not, include those on its pure end members."]}}